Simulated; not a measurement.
{"film": "amorphous InGaZnO₄ of low density (5.53 g/cm³)", "defect": "an oxygen vacancy", "series": "Oxygen vacancies in amorphous InGaZnO₄ of low density (5.53 g/cm³), from site to site", "method": "Plane-wave PAW DFT in our DFT code, at the one k-point (¼, ¼, ¼) and at the film's own fixed lattice. r²SCAN found the structures, with the middle of a smooth cutoff at 330 eV in the searches and then at 540 eV. HSE06, DD-PBE0 and HISS are single points at those structures, at 510 eV. DD-PBE0 has 1/ε∞ = 0.292 of exact exchange, by the film's calculated ε∞, and HISS is a double range-separated hybrid. An even number of electrons was relaxed without spin, and then tested for a lower magnetic state in r²SCAN, but in the hybrids only at saddles with a narrow gap. \"HSE06, relaxed\" is no single point, but has each structure converged again in HSE06. At each charge DFT relaxed starting structures about the site, and for a full shell that stayed there a learned potential proposed more. The lowest form at the site was taken, which needn't be the lowest in the cell. Where hops were searched, it then settled, step by step, into any lower minimum that it reaches with its electrons kept, either over less than 0.2 eV or, if that minimum is no hop away, by a way no higher than its lowest hop. Values are for the settled form unless they say otherwise. A vacancy lies at that O site of the perfect film which is left over when all O are matched to those by the least movement, so it can move while trapped electrons stay on some of the same metals. An ionised one often settles at another site, and its main level then includes that move. Annealing, which wasn't done, would let an ionised one find lower sites and the glass close up further about it, and so raise its levels. A formation energy has the Fermi level at the conduction edge, counts O from ½O₂ and H from ½H₂ at rest, and has Kumagai and Oba's correction for a charge's images. A level (q/q′) is the Fermi level at which those charges tie. Levels are counted from the same method's conduction edge in the perfect cell, with its atoms at rest, so a negative one is in the gap and a positive one in the band. That edge is at Γ, from a 2×2×2 mesh. Electrons that spread over more than a quarter of the atoms are the band's, and give no value. Atoms' shares and charges, lengths and harmonic wavenumbers are r²SCAN's. A free energy adds the ideal gas and three modes for each atom that comes or goes, and no other change in the film's vibrations or edges. To see whether the glass itself had relaxed, each full shell's form was undone, with any missing O put back in the best of up to 25 holes. A form one hop away wasn't, and may include such a gain. It's the end of one of the lowest few hops, and others may end lower. In, Ga and Zn count as bonded to O within 2.65, 2.35 and 2.5 Å, and to H within 2.45, 2.2 and 2.25. A bond to O is broken or made if it passes that by 0.15 Å on both sides. Coordinates are in Å from the O, the vacant site, the H or the middle of two H.", "film's_making": "The film is modelled by 8 cubic, periodic and stoichiometric cells of 168 atoms, with no surface and no hydrogen of their own. A learned potential cooled each from a melt, at 10 K/ps from 1,900 to 700 K, in a swollen box that it then released, which left it less dense, with wider voids. r²SCAN relaxed the cells to zero pressure, though a cube keeps a shear stress of about 1 GPa, and aged them: it put a vacancy (neutral, and +2) or a proton at each O, or a hydride beside each metal atom, relaxed, undid that and relaxed again, and kept any form that was over 0.04 eV lower with no O–O or metal–metal bond. A wider search can still find lower ones. A sputtered or ALD film isn't made so, and its structure may differ.", "known_errors": "At 34 sites r²SCAN's search was repeated with twice the effort and another seed. Of their 60 forms, 49 kept their energy within 0.05 eV. Seven came out lower, by up to 0.4 eV (about 30% of r²SCAN's gap), and four higher, by up to 0.75. Forms in five compositions were relaxed again in cells eight times as large, in r²SCAN at the lower cutoff and with no new search. Some bare vacancies then gave their electrons to the band, and fell by 0.4 to 1.5 eV (30% of r²SCAN's gap or more), so the small cell can hold forms that a film wouldn't. They were all three neutral ones whose filled level lay within 0.3 eV of the conduction edge, three of 13 from there to 0.7, and seven of nine at +1 within 0.6, but none of 13 deeper forms. With electrons kept at the defect, 39 levels moved by 0.05 eV (root mean square; 4% of that gap), and 81 formation energies by 0.06, but 20 others, in which more than five atoms move over 0.5 Å, by 0.18 (15%). At the same structures, 16 r²SCAN levels differed in VASP by 0.04 eV, and 40 formation energies by 0.07 (root mean squares; 3 and 5% of the gap). From each method's conduction edge, 29 levels lay on average 0.57 eV higher in r²SCAN than in the RPA with G₀W₀'s edge, and 0.40 higher in HSE06 (19 and 14% of G₀W₀'s gap). DD-PBE0's and HISS's differed from the RPA's by 2 and 5% of it (root mean squares), though their gaps are 17% wider. Where the ionised vacancy barely stays at its site, how far it settles depends on the search. ", "lab_check": "We found no measured thermodynamic level or formation energy of this defect in an amorphous film, so those and their trends with composition are unchecked. In crystalline ZnO, each method makes the vacancy deep, with no stable +1 charge, as is observed. Its filled level's depth there was 32% (1.0 eV) less than its absorption peak's energy in HSE06, which misses our bar of 0.8 eV, and 9 to 11% less in DD-PBE0 and HISS. With no bar set, 53 neutral vacancies' filled levels in amorphous InGaZnO₄ were compared with the mean optical depths of states in two sorts of transistor, which were put down to vacancies only by comparison with DFT. On average HSE06's were 17 and 31% too shallow, DD-PBE0's 36 and 13% too deep, and HISS's within 15%. HSE06's gap of amorphous InGaZnO₄ is 21% under measured ones, and DD-PBE0's and HISS's are 8 to 9% over.", "cell": {"atoms": "In24 Ga24 Zn24 O96", "side_Å": 13.13, "film's_density_g/cm³": 5.53}, "site": "cell 3, site 84 (In3Ga), an O that was chosen at random, apart from its cell's others", "that_O_in_the_perfect_film": {"its_metals_(and_how_many_O_each_has)": "Ga at 1.81 Å (4 O), In at 2.21 Å (6 O), In at 2.31 Å (6 O), In at 2.38 Å (5 O)", "Bader_charge_e": -1.31, "electron's_potential_energy_over_the_mean_at_O_eV": -0.25, "atoms_within_3.5_Å_xyz": "O 0.00 0.00 0.00; Ga -1.79 0.05 -0.31; In 0.69 -0.29 2.08; In 1.38 1.62 -0.90; In 1.43 -1.80 -0.62; O 1.92 1.43 1.29; O 2.48 -0.18 -1.34; O 1.34 -2.13 1.45; O -1.32 -0.61 2.57; O -0.09 -2.33 -1.91; O -2.36 1.80 -0.59; O -2.13 -0.21 -2.19; O 0.38 1.87 -2.74; O 0.52 3.32 0.17; Ga 0.65 2.61 2.04; O -3.37 -0.51 0.44"}, "cell's_gap_eV": {"r²SCAN": 1.5, "HSE06": 2.61, "DD-PBE0": 3.72, "HISS": 3.56, "HSE06, relaxed": 2.78}, "calculated_static_permittivity_in_the_correction": 11.0, "charges": [{"charge": "+2", "starting_structures": "28, of which 3 went to another place or bonding", "film's_change": {"furthest_move": "O by 1.38 Å", "move_over_0.5_Å": "2 O and 4 Zn", "bonds_broken": "4 Zn–O", "bonds_made": "1 Ga–O and 5 Zn–O"}, "atoms_within_3.5_Å_xyz": "O -0.49 -1.25 -1.21; Ga -1.96 -0.24 -0.63; In 1.50 -1.69 -0.50; O 1.70 1.21 1.17; In 1.51 1.79 -1.03; In 0.80 -0.34 2.49; O -2.12 1.62 -0.70; O 2.46 -0.11 -1.34; O -1.24 -0.56 2.55; O 1.38 -2.05 1.52; O 0.30 1.67 -2.71; Ga 0.58 2.56 1.93; O 0.51 3.30 0.10", "formation_energy_eV": {"r²SCAN": 4.26, "HSE06": 4.44, "DD-PBE0": 5.42, "HISS": 5.51, "HSE06, relaxed": 4.54}, "of_which_the_images'_correction_in_r²SCAN_eV": 0.48, "a_lower_form_one_hop_away": {"hop": "the vacancy moves", "barrier_in_r²SCAN_eV": 0.53, "formation_energy_eV": {"r²SCAN": 3.22, "HSE06": 3.46, "DD-PBE0": 4.47, "HISS": 4.52, "HSE06, relaxed": 3.54}}}, {"charge": "+1", "starting_structures": "6, of which 2 gave electrons to the conduction band", "trapped_electrons": {"of_the_highest_filled_level": "Ga with 3 O has 38% (and gains 0.57 e)"}, "film's_change": {"furthest_move": "O by 1.17 Å", "move_over_0.5_Å": "4 O and 1 Zn", "bonds_broken": "1 Ga–O and 2 Zn–O", "bonds_made": "2 Zn–O"}, "trapped_electrons'_Kohn–Sham_level_eV": {"r²SCAN": -1.1, "HSE06": -1.71, "DD-PBE0": -2.71, "HISS": -2.35, "HSE06, relaxed": -1.74}, "formation_energy_eV": {"r²SCAN": 4.49, "HSE06": 4.55, "DD-PBE0": 5.09, "HISS": 5.27, "HSE06, relaxed": 4.6}, "of_which_the_images'_correction_in_r²SCAN_eV": 0.1}, {"charge": "0", "starting_structures": "35, of which 8 gave electrons to the conduction band", "trapped_electrons": {"in_a_bond_whose_level_is_mixed_with_r²SCAN's_highest_valence_state,_or_lies_under_it": "In with 4 O (and gains 0.53 e), Ga with 3 O (and gains 0.68 e)", "closest_of_those_metals": "In–Ga at 2.59 Å, against 3.46 in the perfect film"}, "film's_change": {"furthest_move": "O by 1.18 Å", "move_over_0.5_Å": "5 O, 1 In and 1 Zn", "bonds_broken": "1 In–O, 1 Ga–O and 2 Zn–O", "bonds_made": "1 In–O and 3 Zn–O"}, "atoms_within_3.5_Å_xyz": "In 0.06 -0.31 1.51; Ga -1.80 0.13 -0.25; O 1.77 1.26 1.07; In 1.47 1.82 -1.03; In 1.90 -1.81 -0.60; O 1.10 -2.06 1.36; O 2.32 -0.06 -1.58; O 0.15 -2.23 -1.76; O -2.00 -0.09 -2.15; O -2.47 1.85 -0.56; O -1.64 -0.68 2.69; Ga 0.62 2.50 1.97; O 0.51 3.33 0.16; Ga -0.99 -1.40 -2.98; O 0.40 2.02 -2.80; O -3.42 -0.54 0.38; O 0.38 1.09 3.29", "trapped_electrons'_Kohn–Sham_level_eV": {"HSE06": -2.11, "DD-PBE0": -3.12, "HISS": -2.77, "HSE06, relaxed": -2.11}, "formation_energy_eV": {"r²SCAN": 3.75, "HSE06": 3.5, "DD-PBE0": 3.57, "HISS": 3.85, "HSE06, relaxed": 3.51}, "a_lower_form_one_hop_away": {"hop": "the vacancy moves", "barrier_in_r²SCAN_eV": 1.5, "formation_energy_eV": {"r²SCAN": 3.19, "HSE06": 2.94, "DD-PBE0": 3.03, "HISS": 3.41, "HSE06, relaxed": 2.96}}}], "level_(+2/0)_from_the_conduction_edge_eV": {"r²SCAN": -0.26, "HSE06": -0.47, "DD-PBE0": -0.92, "HISS": -0.83, "HSE06, relaxed": -0.51}, "that_level_with_the_lower_forms_one_hop_away_eV": {"r²SCAN": -0.02, "HSE06": -0.26, "DD-PBE0": -0.72, "HISS": -0.55, "HSE06, relaxed": -0.29}, "stable_charge_at_the_conduction_edge,_before_any_hop": {"r²SCAN": "0", "HSE06": "0", "DD-PBE0": "0", "HISS": "0", "HSE06, relaxed": "0"}, "those_methods_agree_on_it": true, "levels_with_every_charge_at_the_chosen_site_eV": {"(+2/+1)": {"r²SCAN": 0.23, "HSE06": 0.11, "DD-PBE0": -0.34, "HISS": -0.24, "HSE06, relaxed": 0.06}, "(+1/0)": {"r²SCAN": -0.74, "HSE06": -1.05, "DD-PBE0": -1.51, "HISS": -1.42, "HSE06, relaxed": -1.09}}, "correlation_energy_U_there,_the_second_electron's_level_less_the_first's_eV": {"r²SCAN": -0.98, "HSE06": -1.16, "DD-PBE0": -1.17, "HISS": -1.18, "HSE06, relaxed": -1.14}, "notes": ["At charge +2, the film doesn't go back once the defect is undone, but in r²SCAN stays 0.07 eV over where it began.", "At charge 0, the film doesn't go back once the defect is undone, but in r²SCAN stays 0.06 eV over where it began.", "HSE06's relaxation of the perfect film moved an atom by 0.6 Å, so its formation energies may include a change of the film's own."], "note_on_the_runs": "A run of rough relaxations has up to four, with the time of all and the steps of the longest.", "run_times": ["rough r²SCAN relaxations of a search, in our DFT code, 34 runs (167 to 168 atoms): 63 to 797 s each on 8 vCPUs (AMD EPYC, Intel Xeon).", "relaxations with a learned potential, and not DFT, 2 runs (167 atoms): 6 to 8 s each on one shared H100.", "r²SCAN relaxation and single point, in our DFT code, 6 runs (167 to 168 atoms): 216 to 465 s each on 8 vCPUs (AMD EPYC).", "single points in HSE06, DD-PBE0, HISS, with the search for lower states, in our DFT code, 4 runs (167 to 168 atoms): 43 to 124 s each on one H200.", "HSE06 relaxation and single point, in our DFT code, 4 runs (167 to 168 atoms): 21 to 57 s each on one H200.", "rough r²SCAN relaxations of a search, in our DFT code, 3 runs (167 atoms): 302 to 413 s each on 4 vCPUs (AMD EPYC, Intel Xeon).", "the molecule O₂ in each method, in our DFT code (2 atoms): 229 s on 8 vCPUs (AMD EPYC).", "r²SCAN force constants by finite differences, in our DFT code (168 atoms): 250 s on 8 vCPUs (AMD EPYC).", "single points in r²SCAN, HSE06, DD-PBE0, HISS, with the search for lower states, in our DFT code (168 atoms): 135 s on one H200.", "single points in HSE06, with the search for lower states, in our DFT code (168 atoms): 38 s on one H200."]}